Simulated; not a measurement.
{"formula": "In2SiSe3", "space_group": "P-1", "property": "relaxed structure and formation energy", "method": {"name": "r²SCAN+rVV10", "program": "dft", "known_error": "On compounds with a large volume per atom in our tests, it missed measured formation enthalpies by 0.06 eV per atom and volumes by 1.7% on average. Its competing phases and elements may have used one too. Put on one zero, their energies agreed within 0.13 meV per atom in nine of ten, but about one magnetic run in fifty ended in another state."}, "notes": ["The hull is built from a list of measured and predicted phases of these elements, in the same method. Most of those were relaxed by a learned potential and then loosely by DFT, which in a few left the potential's cell as it was.", "A label such as In1 counts that element's sites, in the structure's order.", "The formation energy is relative to fcc In, diamond Si and trigonal Se.", "Our list of phases has no other structure of this formula, so none was compared."], "caution": "Some of these results are doubtful; see the notes after them.", "structure": {"cell": {"a": 6.634, "b": 6.915, "c": 8.846, "alpha": 108.19, "beta": 94, "gamma": 117.41}, "sites": [["In", "2i", 0.0969, 0.3613, 0.1745], ["In", "2i", 0.3777, 0.263, 0.5645], ["Si", "2i", 0.4561, 0.0332, 0.1708], ["Se", "2i", 0.1023, 0.9493, 0.2184], ["Se", "2i", 0.2632, 0.8162, 0.6001], ["Se", "2i", 0.4302, 0.711, 0.966]], "relaxed_in": "r²SCAN+rVV10", "before_relaxation": {"source": "a guess, made by putting other elements into another crystal's structure, and relaxing or resizing it with learned potentials", "space_group": "P-1", "cell": {"a": 6.803, "b": 7.024, "c": 8.648, "alpha": 109.72, "beta": 92.1, "gamma": 115.78}, "sites": [["In", "2i", 0.0721, 0.3698, 0.1789], ["In", "2i", 0.3499, 0.2392, 0.5897], ["Si", "2i", 0.4538, 0.0532, 0.1764], ["Se", "2i", 0.1124, 0.9769, 0.2289], ["Se", "2i", 0.2744, 0.7838, 0.5933], ["Se", "2i", 0.4388, 0.7226, 0.9812]]}}, "values": {"formation_energy_eV_per_atom": -0.435, "energy_above_hull_meV_per_atom": 149, "cohesive_energy_eV_per_atom": 3.47, "band_gap_eV": 0.68, "gap_is_direct": false, "least_direct_gap_eV": 0.75, "density_g_per_cm3": 4.96, "volume_Å3_per_atom": 27.59, "magnetic_order": "none", "dimensions_of_bonding": 3, "is_polar": false, "nearest_neighbours_Å": {"Si–Se": 2.24, "In–Se": 2.95}, "neighbours": {"In1": "6 Se at 3.01 to 3.64 Å and 1 In at 3.32 Å [1 more Se at 3.76 Å]", "In2": "3 Se (1 at 2.95, 1 at 2.97 and 1 at 3.05 Å), 2 In at 3.32 and 3.52 Å and 1 Si at 3.53 Å", "Si": "4 Se (1 at 2.24, 1 at 2.25 and 2 at 2.32 Å) [SiSe₄ tetrahedron, angles 98 to 113°]", "Se1": "1 Si at 2.25 Å and 3 In (1 at 2.97, 1 at 3.01 and 1 at 3.24 Å)", "Se2": "1 Si at 2.24 Å and 3 In (1 at 2.95, 1 at 3.05 and 1 at 3.27 Å)", "Se3": "2 Si at 2.32 Å (82° apart) and 3 In (1 at 3.38, 1 at 3.55 and 1 at 3.64 Å)"}, "shortest_distances_of_other_pairs_Å": {"Si–Si": 3.05}, "lowest_mixture_of_other_formulas": [{"formula": "InSe", "space_group": "R3m", "share_of_atoms": 0.5, "formation_energy_eV_per_atom": -0.654, "structure_is_from": "the Materials Project"}, {"formula": "InSiSe3", "space_group": "P-31m", "share_of_atoms": 0.417, "formation_energy_eV_per_atom": -0.616, "structure_is_by_analogy": true}, {"formula": "Si", "share_of_atoms": 0.083}], "energy_above_that_mixture_meV_per_atom": 149}, "notes_on_the_results": {"notes": ["DFT reaches this structure both by itself and after a learned potential has taken the relaxation's first steps. No distortion of lower symmetry was looked for, except any that an order of spins or orbitals brings, so the crystal may be unstable against one.", "With a gap as narrow as this crystal's, r²SCAN+rVV10 can put the wrong valley lowest, as it does in Ge.", "Through its 6 Se, In1 shares edges with 3 In and 3 Si, and corners with 6 In (In–Se–In 89 to 169°) and 3 Si. Through its 3 Se, In2 shares edges with 1 In and 1 Si, and corners with 4 In (In–Se–In 89 to 169°) and 1 Si. Through its 4 Se, Si shares edges with 4 In and 1 Si, and corners with 4 In.", "No moments survive from a start with parallel spins.", "The band gap is indirect, from the zone-boundary point k = (0.5, −0.5, 0) to a point near k = (0.35, −0.58, 0.25). At their nearest, the two edges' k-points lie 0.24 Å⁻¹ apart. The least direct gap lies at a point near k = (0.4, −0.55, 0.17). Here k is in the reciprocal axes of the conventional cell.", "At its size, the gap in r²SCAN+rVV10 is typically 20 to 40% too narrow, by our tests, and can be under half the real one."]}, "run_times": {"relaxation_and_ground_state": ["The learned potential PET-MAD, first guess at the structure, which DFT may not use (12 atoms): 9 s on 4 vCPUs (Intel Xeon).", "r²SCAN+rVV10 single point, 2 runs (12 atoms, spin-polarised): 11 s (32 k-points) and 11 s (36 k-points) on 16 vCPUs (AMD EPYC).", "r²SCAN+rVV10 relaxation, 4 runs (12 atoms): from 10 s (3×3×3 k-mesh, 4 steps) to 27 s (60 k-points, 10 steps) on 16 vCPUs (AMD EPYC), summing to 69 s.", "r²SCAN+rVV10 single point with band energies, 4 runs (12 atoms, 80 k-points): from 11 s (bands at 15 k-points) to 20 s (bands at 198 k-points) on 16 vCPUs (AMD EPYC), summing to 60 s.", "Together these used 41 vCPU-minutes."]}}